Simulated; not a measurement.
{"formula": "La4CoNi", "space_group": "P2_1/m", "property": "relaxed structure and formation energy", "method": {"name": "r²SCAN", "program": "dft", "known_error": "On alloys and other crystals with few anions or none in our tests, it missed measured formation enthalpies by 0.05 eV per atom and volumes by 1.5% on average. Its competing phases and elements may have used any of our builds. Put on one zero, their energies agreed within 0.13 meV per atom in nine of ten, but about one magnetic run in fifty ended in another state."}, "notes": ["A learned potential took the relaxation's first steps, and DFT finished it. No distortion of lower symmetry was looked for, except any that an order of spins or orbitals brings, so the crystal may be unstable against one.", "The hull is built from a list of measured and predicted phases of these elements, in the same method. Most of those were relaxed by a learned potential and then loosely by DFT, which in a few left the potential's cell as it was.", "In our tests the cohesive energies of 22 transition metals missed by 0.4 eV per atom on average, and a compound carries its elements' errors in proportion.", "The states at the Fermi level are averaged over about 0.1 eV.", "A label such as La1 counts that element's sites, in the structure's order.", "The formation energy is relative to double hcp La, ferromagnetic fcc Co (lower in r²SCAN than its usual form) and ferromagnetic fcc Ni.", "Our list of phases has no other structure of this formula, so none was compared.", "r²SCAN puts the magnetic metals Cr, Fe and Co too low in energy beside many of their compounds, so one that has been made can seem unstable, most of all where that element is among its competing phases. In our tests, the formation energies of CoSb, Co₂P, Zr₂Co, HfCo₂, FeGe, FeSi and Cr₃Si lay about 0.1 to 0.2 eV per atom above measured ones, but those of Pt's alloys with Cr or Fe (CrPt₃, FePt, FePt₃ and Fe₃Pt) lay about as far below."], "structure": {"cell": {"a": 5.155, "b": 8.647, "c": 7.871, "beta": 94.23}, "sites": [["La", "2e", 0.0171, 0.25, 0.0522], ["La", "2e", 0.9406, 0.25, 0.4879], ["La", "4f", 0.4825, 0.0404, 0.7611], ["Co", "2e", 0.542, 0.25, 0.1217], ["Ni", "2e", 0.4299, 0.25, 0.4264]], "relaxed_in": "r²SCAN", "before_relaxation": {"source": "a calculated one from the Alexandria database", "space_group": "P2_1/m", "cell": {"a": 5.238, "b": 8.646, "c": 7.79, "beta": 94.4}, "sites": [["La", "2e", 0.0208, 0.25, 0.0403], ["La", "2e", 0.9467, 0.25, 0.4823], ["La", "4f", 0.4865, 0.0417, 0.7597], ["Co", "2e", 0.538, 0.25, 0.1062], ["Ni", "2e", 0.435, 0.25, 0.4209]]}}, "values": {"formation_energy_eV_per_atom": -0.08, "energy_above_hull_meV_per_atom": 59, "cohesive_energy_eV_per_atom": 4.26, "band_gap_eV": 0.0, "states_at_fermi_level_per_eV_per_atom": 0.83, "unenhanced_sommerfeld_coefficient_mJ_per_K2_per_mol_of_atoms": 1.95, "density_g_per_cm3": 6.39, "volume_Å3_per_atom": 29.16, "magnetic_order": "none", "dimensions_of_bonding": 3, "is_polar": false, "nearest_neighbours_Å": {"Co–Ni": 2.51, "La–Co": 2.55, "La–Ni": 2.6}, "neighbours": {"La1": "2 Co at 2.55 and 2.72 Å (156° apart), 9 La at 3.48 to 3.96 Å and 1 Ni at 3.50 Å", "La2": "2 Ni at 2.60 and 2.64 Å (159° apart), 1 Co at 3.41 Å and 7 La at 3.48 to 3.85 Å", "La3": "2 Co at 2.68 and 3.36 Å, 2 Ni at 2.96 and 3.19 Å and 9 La at 3.62 to 3.96 Å", "Co": "1 Ni at 2.51 Å and 7 La (4 at 2.55 to 2.72 and 3 at 3.36 to 3.41 Å)", "Ni": "1 Co at 2.51 Å and 6 La (2 at 2.60 to 2.64 and 4 at 2.96 to 3.19 Å)"}, "lowest_mixture_of_other_formulas": [{"formula": "La7Ni3", "space_group": "P6_3mc", "share_of_atoms": 0.556, "formation_energy_eV_per_atom": -0.2, "structure_is_from": "the Materials Project"}, {"formula": "LaCo", "space_group": "P6_3/mmc", "share_of_atoms": 0.259, "formation_energy_eV_per_atom": -0.07, "structure_is_from": "our own calculations"}, {"formula": "La4Co", "space_group": "I4_1/amd", "share_of_atoms": 0.185, "formation_energy_eV_per_atom": -0.05, "structure_is_from": "Alexandria"}], "energy_above_that_mixture_meV_per_atom": 59}, "notes_on_the_results": {"notes": ["The relaxed crystal is itself among the listed phases, one from Alexandria.", "No lower state came from starting with parallel or opposed spins."]}, "run_times": {"relaxation_and_ground_state": ["The learned potential PET-OMat, first guess at the structure, which DFT may not use (12 atoms): 8 s on 4 vCPUs (Intel Xeon).", "r²SCAN single point, 2 runs (12 atoms): 35 s (36 k-points, spin-polarised) and 1.8 min (240 k-points) on 4 vCPUs.", "r²SCAN relaxation (12 atoms, 120 k-points, 7 steps): 2.0 min on 4 vCPUs (Intel Xeon Platinum 8375C).", "r²SCAN single point, 10 runs (12 atoms, 144 k-points, light settings): from 11 s to 51 s (spin-polarised) on 16 vCPUs (AMD EPYC), summing to 4.7 min.", "r²SCAN single point with band energies (12 atoms, 144 k-points, bands at 210 k-points): 90 s on 4 vCPUs (Intel Xeon 6975P-C).", "Together these used 1.7 vCPU-hours."]}}